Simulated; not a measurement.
{"title": "β-hydride elimination, on α-cristobalite SiO₂(101) with 4.9 single silanols per nm²: first Sn(NMe₂)₄ binds at O–H and loses NMe₂ as HNMe₂; and in this step the grafted group's NMe₂ gives a hydrogen to the central atom and leaves", "sort": "β-hydride elimination", "process": "Steps of this sort occur in a precursor's thermal decomposition, as in chemical vapour deposition. These molecules and this surface are one of many combinations that were calculated for comparison, and need not be a working process.", "equation": "O–Sn(NMe₂)₃* → O–SnH(NMe₂)₂* + MeN=CH₂", "notation": "A star marks what is bound to the surface. The atoms before a grafted atom count the surface's hydrogens that its ligands have taken, and it may be bonded to more. NMe₂ is dimethylamido.", "surface": "α-cristobalite SiO₂(101) with 4.9 single silanols per nm², carrying the product of O–H* + Sn(NMe₂)₄ → O–Sn(NMe₂)₃* + HNMe₂. Its Sn atom is bonded to one O of the face's own", "molecules": ["Sn(NMe₂)₄, tetrakis(dimethylamido)tin (TDMASn)"], "series": [{"series": "on several surfaces: first Sn(NMe₂)₄ binds at X–H and loses NMe₂ as HNMe₂; and in this step the grafted group's NMe₂ gives a hydrogen to the central atom and leaves", "what_changes": "the surface", "here": "α-cristobalite SiO₂(101) with 4.9 single silanols per nm²"}, {"series": "on α-cristobalite SiO₂(101) with 4.9 single silanols per nm²: first M(NMe₂)₄ binds at O–H and loses NMe₂ as HNMe₂; and in this step the grafted group's NMe₂ gives a hydrogen to the central atom and leaves", "what_changes": "the central atom M", "here": "Sn"}, {"series": "on α-cristobalite SiO₂(101) with 4.9 single silanols per nm²: first SnL₄ binds at O–H and loses L as HL; and in this step the grafted group's L gives a hydrogen to the central atom and leaves", "what_changes": "the ligand L", "here": "NMe₂"}, {"series": "on α-cristobalite SiO₂(101) with 4.9 single silanols per nm²: first a precursor of Sn binds at O–H and loses NMe₂ as HNMe₂; and in this step the grafted group's NMe₂ gives a hydrogen to the central atom and leaves", "what_changes": "the rest of the precursor", "here": "Sn(NMe₂)₄"}], "method": {"slab": "The slab was cut from the bulk crystal, with two sheets of tetrahedra. Its lowest layers are held at the bulk's places, and their cut bonds are capped with H. Its top was annealed with the learned potential PET-MAD-S 1.6, and r²SCAN+rVV10 then chose among several forms. The cell has r²SCAN+rVV10's own lattice constants. For this record DFT relaxed all but the 40 held atoms of the slab's 139 (SnSi₃₂C₆H₃₃N₃O₆₄), in a periodic cell of 12.86 by 12.86 Å at 99° (1.63 nm²) that is 25 Å high.", "dft": "Plane-wave PAW DFT in our DFT code, with a cutoff of 540 eV (around which the plane waves fade out), the Γ point alone, Gaussian smearing of 0.01 eV and a dipole correction. Each gas is one molecule in a box, at the same cutoff. Structures were converged on r²SCAN+rVV10's own forces, to 0.03 eV/Å unless a doubt says otherwise, by our optimiser, in which a learned potential only chooses the next point. Each energy is then a single point with a search for lower electronic states, magnetic ones included. The values in HSE06-D3(BJ), rev-vdW-DF2, RPBE and ωB97M-V are such single points on r²SCAN+rVV10's structures, and not those methods' own minima or saddles. RPBE has no dispersion term, so can put a state that dispersion binds, as it does a large adsorbed molecule, far too high.", "search": "Paths were searched with the potential PET-MAD (PET-MAD-S 1.6, learned from r²SCAN without spin), with D3(BJ) added. From 6 choices of reacting atoms it relaxed 224 poses with the bonds half made, tried to climb from 33 of them to saddles, and drove the bonds from 20 other starts, and found 32 paths, repeats included. A second learned potential made 157 further searches for saddles. 10 of the lowest paths were then tried in DFT. The record gives one that runs downhill from the gas if there is one, and otherwise the lowest, preferring those without side reactions. Each saddle has a negative curvature in DFT, and was followed down on both sides. A lower path, or another reaction altogether, may exist.", "clusters": "A value “on a cluster” is the slab's in ωB97M-V, plus the named method's less ωB97M-V's on C4H19N3O2SiSn, which is cut from each structure around the reacting atoms, with H on its 6 cut bonds. A gas is its own cluster. Those runs are our DFT code's, all-electron and scalar-relativistic, with the functionals in x2c-TZVPPall with added diffuse functions, and with no counterpoise correction. CCSD(T) is on restricted Hartree–Fock orbitals, with a frozen core and frozen natural orbitals, in x2c-TZVPPall, and MP2 adds the step to x2c-QZVPPall with diffuse functions, without extrapolating. Whatever the cluster leaves out, such as most of a molecule's binding by dispersion, stays the hybrid's. As a test of the cut, the change from r²SCAN+rVV10 to ωB97M-V in the barrier differs by 0.01 eV between cluster and slab, or 0% of that value.", "zero_point_terms": "They are harmonic, from the vibrations of 15 atoms at and around the reacting bonds, with all the others held. Each is for r²SCAN+rVV10's own states, and needn't suit a method whose value is between others.", "warnings": "The optimiser's points go through the program's interface for dynamics, which can warn of a trajectory's energy whenever the search jumps to an unrelated structure. A real change of electronic state at a given structure shows against its single point, and is then listed as a doubt."}, "known_errors": ["This sort of step hasn't been checked against measurements. Where 17 of our saddles' energies from the gas were set against experiments, mostly for small molecules on silicon and metals, r²SCAN+rVV10 was off by 0.38 eV on average (70% of their mean size), and too low in 16. On the same structures the error was 0.30 eV (55%) in rev-vdW-DF2, 0.28 eV (51%) in RPBE.", "In 97 random steps of this kind, searched with one potential, a second search with twice the tries found a path more than 0.1 eV lower, or one with no barrier, in 16, where barriers averaged 0.9 eV. Three slower ones hadn't ended, and neither search can find a mechanism that wasn't among its routes.", "On our structures, mostly of non-metals, VASP's single points repeated 133 of r²SCAN+rVV10's barriers to 0.008 eV on average (1% of their mean size), and 159 reaction energies to 0.012 eV (1%). A finer k-mesh moved such values by under 0.01 eV on average (under 1%), and by 0.17 eV at most.", "Energies are electronic ones, extrapolated to no smearing, with no zero-point, thermal or entropy terms and no spin–orbit coupling. They hold for this slab and coverage, and the slab's size wasn't varied for this case."], "reacting_bonds": {"site_and_mechanism": "from a CH₃ bonded to one N", "bonds_to_form": ["Sn112–H125"], "bonds_to_break": ["C122–H125"], "bonds_free_to_break_or_stay": ["Sn112–N123"]}, "outcome": "One saddle was found on the path.", "values": [{"quantity": "barrier", "definition": "The energy of the saddle less that of the surface before the step.", "eV": {"r²SCAN+rVV10": 2.17, "CCSD(T) on a cluster": 2.46, "HSE06-D3(BJ)": 2.4, "rev-vdW-DF2": 2.08, "RPBE": 2.23, "ωB97M-V": 2.44}, "agreement": "The slab's 4 methods with dispersion span 0.36 eV, or 17% of r²SCAN+rVV10's value.", "zero_point_term_to_add_eV": {"r²SCAN+rVV10": -0.19}}, {"quantity": "reverse barrier, with further reactions", "definition": "The energy of the saddle less that of the path's end. It isn't that of the equation as written, since other bonds have changed too (in the path's end, H109–N114 formed).", "eV": {"r²SCAN+rVV10": 1.7, "CCSD(T) on a cluster": 2.0, "HSE06-D3(BJ)": 1.8, "rev-vdW-DF2": 1.68, "RPBE": 1.51, "ωB97M-V": 2.03}, "agreement": "The slab's 4 methods with dispersion span 0.35 eV, or 21% of r²SCAN+rVV10's value.", "zero_point_term_to_add_eV": {"r²SCAN+rVV10": -0.1}}, {"quantity": "reaction energy", "definition": "The energy of the products apart less that of the surface before the step. It's negative where the step releases energy. The surface after was relaxed from this path's end, and may not be in its lowest form.", "eV": {"r²SCAN+rVV10": 1.44, "CCSD(T) on a cluster": 1.39, "HSE06-D3(BJ)": 1.47, "rev-vdW-DF2": 1.27, "RPBE": 0.65, "ωB97M-V": 1.36}, "agreement": "The slab's 4 methods with dispersion agree on the sign, and span 0.20 eV, or 14% of r²SCAN+rVV10's value. RPBE, without dispersion, has the same sign as r²SCAN+rVV10.", "zero_point_term_to_add_eV": {"r²SCAN+rVV10": -0.21}}, {"quantity": "reaction energy to the lowest product found", "definition": "The same equation's energy, to the lowest product of a separate search over sites and conformers, which a learned potential proposed and DFT relaxed. No path to that product was calculated. This case's series take this value. Its route or site, before it relaxed: from a CH₃ bonded to one N. In it Sn112 is bonded to H137, O98, N123 and N114; H137 is bonded to Sn112.", "eV": {"r²SCAN+rVV10": 1.37, "HSE06-D3(BJ)": 1.4, "rev-vdW-DF2": 1.21, "RPBE": 0.65, "ωB97M-V": 1.32}, "agreement": "The slab's 4 methods with dispersion agree on the sign, and span 0.19 eV, or 14% of r²SCAN+rVV10's value. RPBE, without dispersion, has the same sign as r²SCAN+rVV10."}, {"quantity": "reaction energy before anything leaves, with further reactions", "definition": "The energy of the path's end less that of the surface before the step. It isn't that of the equation as written, since other bonds have changed too (in the path's end, H109–N114 formed).", "eV": {"r²SCAN+rVV10": 0.47, "CCSD(T) on a cluster": 0.46, "HSE06-D3(BJ)": 0.6, "rev-vdW-DF2": 0.4, "RPBE": 0.72, "ωB97M-V": 0.41}, "agreement": "The slab's 4 methods with dispersion agree on the sign, and span 0.20 eV, or 43% of r²SCAN+rVV10's value. RPBE, without dispersion, has the same sign as r²SCAN+rVV10.", "zero_point_term_to_add_eV": {"r²SCAN+rVV10": -0.09}}, {"quantity": "desorption energy of what leaves, with further reactions", "definition": "The energy of the products apart less that of the path's end. It includes the surface's relaxation afterwards, and no barrier to it was searched for. It isn't that of the equation as written, since other bonds have changed too (in the path's end, H109–N114 formed).", "eV": {"r²SCAN+rVV10": 0.97, "CCSD(T) on a cluster": 0.94, "HSE06-D3(BJ)": 0.88, "rev-vdW-DF2": 0.87, "RPBE": -0.07, "ωB97M-V": 0.95}, "agreement": "The slab's 4 methods with dispersion agree on the sign, and span 0.10 eV, or 10% of r²SCAN+rVV10's value. RPBE, without dispersion, has the opposite sign to r²SCAN+rVV10.", "zero_point_term_to_add_eV": {"r²SCAN+rVV10": -0.12}}], "rate_constants": {"about": "log₁₀ of rates in s⁻¹ over one saddle at one site, by harmonic transition-state theory. Each takes its method's energies, and r²SCAN+rVV10's quantum vibrations of the atoms that the zero-point terms cover, with those under 50 cm⁻¹ raised to that. The spread is that of the methods with dispersion. It isn't the whole error, since tunnelling, other paths, anharmonic motion and the other atoms' entropy are left out. None is given where a barrier is too low for the theory, or from a molecule that the method binds by under 3kT. They haven't been checked against measurements, and aren't rates of growth or etching.", "tables": [{"of": "From the surface before the step over the saddle.", "rates": [{"celsius": 100, "log10_per_second": {"r²SCAN+rVV10": -14.0, "CCSD(T) on a cluster": -17.9, "HSE06-D3(BJ)": -17.1, "rev-vdW-DF2": -12.8, "RPBE": -14.9, "ωB97M-V": -17.7}, "spread_in_decades": 5.1}, {"celsius": 200, "log10_per_second": {"r²SCAN+rVV10": -8.3, "CCSD(T) on a cluster": -11.3, "HSE06-D3(BJ)": -10.7, "rev-vdW-DF2": -7.4, "RPBE": -9.0, "ωB97M-V": -11.2}, "spread_in_decades": 3.9}, {"celsius": 300, "log10_per_second": {"r²SCAN+rVV10": -4.5, "CCSD(T) on a cluster": -7.1, "HSE06-D3(BJ)": -6.6, "rev-vdW-DF2": -3.8, "RPBE": -5.1, "ωB97M-V": -6.9}, "spread_in_decades": 3.3}, {"celsius": 400, "log10_per_second": {"r²SCAN+rVV10": -1.9, "CCSD(T) on a cluster": -4.0, "HSE06-D3(BJ)": -3.6, "rev-vdW-DF2": -1.2, "RPBE": -2.4, "ωB97M-V": -3.9}, "spread_in_decades": 2.8}]}]}, "states": {"about": "All of these are r²SCAN+rVV10's, unless a key names another method. An atom's number is its place in the cell, and a bonded neighbour is any atom within about 1.3 times the sum of the covalent radii, which at a saddle can be a mere contact. Energies count from the surface before the step, with any arriving gas far away. An imaginary wavenumber is from DFT's curvature along a direction that the optimiser's model gave, so its size is a lower limit. Stiff vibrations are the harmonic ones above 1300 cm⁻¹, of the atoms around the reacting bonds alone. A slab's gap and edges are those of the whole thin slab at its k-points, surface states and underside included, so they aren't the material's own. Where a molecule has no bound empty level, its LUMO is a state of its box. The dipole is the whole cell's, and is positive where its positive end is on top.", "in_order": [{"state": "the surface before the step", "is": "a minimum", "energy_eV": 0.0, "lengths_Å": {"Sn112–H125": 3.13, "C122–H125": 1.09, "Sn112–N123": 2.04}, "bonded_neighbours_Å": {"Sn112": "O98 1.95, N132 2.01, N123 2.04, N114 2.06", "C122": "H125 1.09, H127 1.10, H126 1.10, N123 1.46", "N123": "C122 1.46, C124 1.47, Sn112 2.04", "H125": "C122 1.09"}, "bader_charges_e": {"Sn112": 2.22, "C122": 0.37, "N123": -1.2, "H125": 0.01}, "gap_eV": {"r²SCAN+rVV10": 3.51, "HSE06-D3(BJ)": 4.59}, "band_edges_from_the_vacuum_eV": {"r²SCAN+rVV10": {"highest_filled": -5.1, "lowest_empty": -1.59}, "HSE06-D3(BJ)": {"highest_filled": -5.77, "lowest_empty": -1.18}}, "dipole_e_Å": 0.83}, {"state": "the path's start", "is": "a minimum", "energy_eV": 0.0, "lengths_Å": {"Sn112–H125": 3.3, "C122–H125": 1.1, "Sn112–N123": 2.06}}, {"state": "the saddle", "is": "a saddle", "energy_eV": 2.17, "lengths_Å": {"Sn112–H125": 1.96, "C122–H125": 1.84, "Sn112–N123": 2.22}, "angles_deg": {"C122–H125–Sn112": 88, "N123–Sn112–H125": 72}, "imaginary_wavenumber_per_cm": 670, "bonded_neighbours_Å": {"Sn112": "H125 1.96, O98 1.99, N132 2.02, N114 2.09, N123 2.22, C122 2.63", "C122": "H127 1.08, H126 1.09, N123 1.32, Sn112 2.63", "N123": "C122 1.32, C124 1.46, Sn112 2.22", "H125": "Sn112 1.96"}, "bader_charges_e": {"Sn112": 2.19, "C122": 0.61, "N123": -1.29, "H125": -0.39}, "gap_eV": {"r²SCAN+rVV10": 2.41, "HSE06-D3(BJ)": 3.27}, "dipole_e_Å": 0.8}, {"state": "the path's end", "is": "a minimum", "energy_eV": 0.47, "lengths_Å": {"Sn112–H125": 1.71, "C122–H125": 2.99, "Sn112–N123": 2.37}, "bonded_neighbours_Å": {"Sn112": "H125 1.71, O98 1.95, N132 2.01, N114 2.22, N123 2.37", "C122": "H127 1.09, H126 1.09, N123 1.27", "N123": "C122 1.27, C124 1.45, Sn112 2.37", "H125": "Sn112 1.71"}, "bader_charges_e": {"Sn112": 2.15, "C122": 0.77, "N123": -1.32, "H125": -0.32}, "gap_eV": {"r²SCAN+rVV10": 2.73, "HSE06-D3(BJ)": 3.96}, "dipole_e_Å": 0.96, "other_bonds_since_the_reactants": "H109–N114 formed, and O105–H109 parted"}, {"state": "the surface after the step", "is": "a minimum", "lengths_Å": {"Sn112–H125": 1.7}, "stiff_vibrations_per_cm": [1946, 2488], "bonded_neighbours_Å": {"Sn112": "H125 1.70, O98 1.95, N132 2.01, N114 2.08", "H125": "Sn112 1.70"}, "bader_charges_e": {"Sn112": 2.07, "H125": -0.28}, "gap_eV": {"r²SCAN+rVV10": 3.97, "HSE06-D3(BJ)": 4.92}, "band_edges_from_the_vacuum_eV": {"r²SCAN+rVV10": {"highest_filled": -5.06, "lowest_empty": -1.09}, "HSE06-D3(BJ)": {"highest_filled": -5.72, "lowest_empty": -0.8}}, "dipole_e_Å": 0.62}, {"state": "the leaving gas", "is": "a molecule of C₂H₅N", "bonded_neighbours_Å": {"C122": "H127 1.09, H126 1.10, N123 1.26", "N123": "C122 1.26, C124 1.44"}, "bader_charges_e": {"C122": 0.78, "N123": -1.21}, "homo_lumo_gap_eV": {"r²SCAN+rVV10": 4.95, "HSE06-D3(BJ)": 6.16}}]}, "structures": {"about": "Positions in Å of the reacting groups and the atoms that hold them, with the vacuum along +z. The slab is periodic in its plane, so two bonded atoms may be printed a cell apart. The minima and saddles are r²SCAN+rVV10's.", "the path's start": "O98 1.23 11.36 13.77; Sn112 1.64 11.35 15.68; N114 1.94 13.33 16.11; C122 4.16 10.27 16.94; N123 3.26 10.09 15.79; C124 2.77 8.71 15.74; H125 3.69 10.03 17.90; H126 5.02 9.61 16.81; H127 4.54 11.29 16.97; H128 3.62 8.03 15.59; H129 2.10 8.58 14.88; H130 2.23 8.41 16.65; N132 -0.10 10.75 16.52", "the saddle": "O98 1.27 11.30 13.85; Sn112 1.54 11.20 15.81; N114 1.76 13.27 16.00; C122 3.77 10.18 16.77; N123 3.21 9.75 15.66; C124 2.72 8.37 15.69; H125 2.36 11.02 17.58; H126 4.05 9.51 17.58; H127 4.28 11.15 16.75; H128 3.55 7.67 15.82; H129 2.23 8.13 14.75; H130 2.00 8.22 16.51; N132 -0.19 10.28 16.31", "the path's end": "O98 1.33 11.36 13.85; Sn112 1.45 11.21 15.79; N114 1.85 13.39 15.98; C122 2.09 8.09 15.49; N123 1.10 8.88 15.53; C124 -0.25 8.39 15.32; H125 2.89 10.75 16.59; H126 1.96 7.02 15.30; H127 3.10 8.47 15.62; H128 -0.28 7.30 15.30; H129 -0.63 8.79 14.38; H130 -0.89 8.79 16.11; N132 -0.42 11.27 16.51"}, "notes_on_the_results": {"doubts": ["By the path's end, H109–N114 formed, and O105–H109 parted too. The equation doesn't show that, and the energies include it."]}, "run_times": ["search for the lowest product with the learned potential PET-MAD and D3(BJ), 2 runs (139 to 149 atoms): 738 to 1,039 s each on 16 vCPUs (AMD EPYC).", "first guesses at the step's saddles with the learned potential PET-MAD and D3(BJ), 2 runs (139 to 149 atoms): 426 to 558 s each on 16 vCPUs (AMD EPYC).", "relaxations with a learned potential, and not DFT, 2 runs (131 to 139 atoms): 15 to 41 s each on one shared H100.", "checks of the proposed structures with the learned potential PET-MAD and D3(BJ), 3 runs (139 to 149 atoms): 67 to 265 s each on 8 vCPUs (AMD EPYC, Intel Xeon).", "r²SCAN+rVV10 relaxation in our DFT code, with the learned potential PET-MAD choosing the steps, 11 runs (112 to 139 atoms): 32 to 205 s each on 16 vCPUs (AMD EPYC, Intel Xeon).", "r²SCAN+rVV10 single point in our DFT code, with a search for lower electronic states, 14 runs (112 to 139 atoms): 43 to 149 s each on 16 vCPUs (AMD EPYC, Intel Xeon).", "r²SCAN+rVV10 relaxation of a molecule in our DFT code, with the learned potential PET-MAD choosing the steps (37 atoms): 37 s on 16 vCPUs (AMD EPYC).", "r²SCAN+rVV10 single point of a molecule in our DFT code, with a search for lower electronic states (37 atoms): 30 s on 16 vCPUs (AMD EPYC).", "search for the step's paths with the learned potential PET-MAD and D3(BJ) (139 atoms): 5,680 s on 16 vCPUs (AMD EPYC).", "searches for saddles and their ends with a learned potential, and not DFT, 3 runs (139 atoms): 42 to 133 s each on one shared H100.", "turning groups about their bonds, with no energies: 4 s on 4 vCPUs (AMD EPYC).", "r²SCAN+rVV10 search for saddles and their ends in our DFT code, with the learned potential PET-MAD choosing the steps (139 atoms): 2,581 s on 16 vCPUs (AMD EPYC).", "r²SCAN+rVV10 relaxation of a molecule in our DFT code, with the learned potential PET-MAD choosing the steps (8 atoms): 29 s on 8 vCPUs (Intel Xeon).", "r²SCAN+rVV10 single point of a molecule in our DFT code, with a search for lower electronic states (8 atoms): 98 s on 8 vCPUs (Intel Xeon).", "rev-vdW-DF2 single point in our DFT code, with a search for lower electronic states, 2 runs (131 to 139 atoms): 67 to 101 s each on 16 vCPUs (Intel Xeon).", "RPBE single point in our DFT code, with a search for lower electronic states, 2 runs (131 to 139 atoms): 41 to 56 s each on 16 vCPUs (AMD EPYC, Intel Xeon).", "HSE06-D3(BJ) single point in our DFT code, with a search for lower electronic states (131 atoms): 215 s on 16 vCPUs (AMD EPYC).", "ωB97M-V single point in our DFT code, with a search for lower electronic states (131 atoms): 1,064 s on 16 vCPUs (AMD EPYC 9755).", "rev-vdW-DF2 single point of a molecule in our DFT code, with a search for lower electronic states (8 atoms): 27 s on 8 vCPUs (Intel Xeon).", "RPBE single point of a molecule in our DFT code, with a search for lower electronic states (8 atoms): 16 s on 8 vCPUs (Intel Xeon).", "HSE06-D3(BJ) single point of a molecule in our DFT code, with a search for lower electronic states (8 atoms): 22 s on 8 vCPUs (Intel Xeon).", "ωB97M-V single point of a molecule in our DFT code, with a search for lower electronic states (8 atoms): 86 s on 8 vCPUs (Intel Xeon).", "HSE06-D3(BJ) single point in our DFT code, with a search for lower electronic states (139 atoms): 21 s on one H200.", "ωB97M-V single point in our DFT code, with a search for lower electronic states (139 atoms): 33 s on one H200.", "rev-vdW-DF2 single points on 3 structures in our DFT code, with a search for lower electronic states (139 atoms): 136 s on 16 vCPUs (AMD EPYC).", "RPBE single points on 3 structures in our DFT code, with a search for lower electronic states (139 atoms): 104 s on 16 vCPUs (AMD EPYC).", "HSE06-D3(BJ) single points on 3 structures in our DFT code, with a search for lower electronic states (139 atoms): 549 s on 16 vCPUs (AMD EPYC).", "ωB97M-V single points on 3 structures in our DFT code, with a search for lower electronic states (139 atoms): 3,032 s on 16 vCPUs (Intel Xeon).", "r²SCAN+rVV10 force constants by finite differences in our DFT code, 4 runs (131 to 139 atoms): 345 to 2,170 s each on 16 vCPUs (AMD EPYC, Intel Xeon).", "r²SCAN+rVV10 force constants by finite differences in our DFT code (8 atoms): 337 s on 8 vCPUs (Intel Xeon).", "single points of a molecule or a capped cluster in HSE06-D3(BJ), ωB97M-V, r²SCAN+rVV10, in a triple-zeta basis, in our DFT code, 5 runs (8 to 30 atoms): 13 to 76 s each on 8 vCPUs (AMD EPYC, Intel Xeon).", "CCSD(T) of a molecule or a capped cluster in a triple-zeta basis, with MP2 in a quadruple-zeta one, in our DFT code, 3 runs (30 atoms): 139 to 306 s each on 32 vCPUs (AMD EPYC, AMD EPYC 9755, Intel Xeon).", "CCSD(T) of a molecule or a capped cluster in a triple-zeta basis, with MP2 in a quadruple-zeta one, in our DFT code (22 atoms): 189 s on 16 vCPUs (AMD EPYC).", "CCSD(T) of a molecule or a capped cluster in a triple-zeta basis, with MP2 in a quadruple-zeta one, in our DFT code (8 atoms): 26 s on 8 vCPUs (Intel Xeon)."]}